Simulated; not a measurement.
{"formula": "Cs3Re3S4I4", "space_group": "Fm-3m", "property": "band gap", "method": {"name": "HSE06, without phonons or spin–orbit coupling, but for the values that name the coupling", "program": "dft", "known_error": "We have no test on such crystals, and in our tests on other compounds of early transition metals HSE06 was usually wider than the measured gap, mostly an edge of absorption, by 0.4 to 1.0 eV."}, "notes": ["The change that spin–orbit coupling makes to the gap is from HSE06 made self-consistent with it.", "HSE06's band edges weren't searched for again with the coupling, so its gap with that may really be narrower."], "caution": "The crystal's structure or ground state is in some doubt; see the notes after the results.", "structure": {"cell": {"a": 15.795}, "sites": [["Cs", "24d", 0, 0.25, 0.25], ["Re", "24e", 0.1159, 0, 0], ["S", "32f", 0.1076, 0.1076, 0.1076], ["I", "8c", 0.25, 0.25, 0.25], ["I", "24e", 0.2928, 0, 0]], "relaxed_in": "r²SCAN+rVV10", "starting_structure": "a measured one from the Crystallography Open Database"}, "values": {"band_gap_eV": 3.28, "gap_type": "indirect, but nearly direct", "valence_top_at": "Γ", "conduction_bottom_at": "L", "least_direct_gap_eV": 3.31, "least_direct_gap_at": "Γ", "band_gap_with_spin_orbit_eV": 2.94, "least_direct_gap_with_spin_orbit_eV": 2.96}, "ground_state": {"method": "r²SCAN+rVV10", "program": "dft", "energy_above_hull_meV_per_atom": 0, "band_gap_eV": 2.68, "band_gap_with_spin_orbit_eV": 2.38, "magnetic_order": "none"}, "notes_on_the_results": {"notes": ["The remaining notes are on the crystal's structure and ground state.", "The ground state's band edges weren't searched for again with spin–orbit coupling, so its gap with that may be too wide."]}, "run_times": {"this_property": ["HSE06 single point with band energies (28 atoms, 2×2×2 k-mesh, bands at 1 k-point): 21 s on 32 vCPUs (AMD EPYC).", "HSE06 single point (28 atoms, 2×2×2 k-mesh): 20 s on 32 vCPUs (AMD EPYC).", "HSE06+SOC single point (28 atoms, 2×2×2 k-mesh): 1.7 min on 32 vCPUs (AMD EPYC).", "Together these used 77 vCPU-minutes."]}}